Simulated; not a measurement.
{"formula": "Cu2HgO", "space_group": "I4_1/amd", "property": "spin–orbit splittings at the band edges", "method": {"name": "r²SCAN with spin–orbit coupling", "program": "dft", "known_error": "In our tests on 11 semiconductors with no atom heavier than tellurium, r²SCAN's split-off energies were typically 5% under the measured ones (in Carrier and Wei, arXiv:cond-mat/0403409), while its gaps are usually too narrow, and its spin splittings have had only one test against measurement (Sakano et al., arXiv:1205.3005)."}, "notes": ["The bands, and so the gap, were made self-consistent with spin–orbit coupling, with no atom moved.", "The crystal has an inversion, which with time reversal keeps every level twofold, so no band's spins are split.", "Coordinates of k are in the reciprocal axes of the conventional cell.", "The remaining notes are on the crystal's structure and ground state.", "r²SCAN binds monovalent Cu in oxides too weakly against divalent Cu and the metal, by about 0.1 eV for each Cu atom in our test against measurement. So it makes Cu₂O unstable against CuO and Cu, though the real one is stable.", "r²SCAN puts Cu's and Ag's filled d levels too high, so such a compound's gap is typically 0.6 to 1.1 eV too narrow, and can close."], "structure": {"origin_choice": 2, "cell": {"a": 5.207, "c": 10.319}, "sites": [["Cu", "8c", 0, 0, 0], ["Hg", "4b", 0, 0.25, 0.375], ["O", "4a", 0, 0.75, 0.125]], "relaxed_in": "r²SCAN", "starting_structure": "a calculated one from the Alexandria database"}, "values": {"r²SCAN_gap_without_the_coupling_eV": 0.97, "r²SCAN_gap_with_the_coupling_eV": 0.9, "valence_top_at": "near k = (0.14, 0.14, 0)", "conduction_bottom_at": "near k = (0.39, 0, 0)", "valence_spin_splitting_meV": 0, "valence_spin_splitting_coefficient_α_eV_Å": 0, "conduction_spin_splitting_meV": 0, "conduction_spin_splitting_coefficient_α_eV_Å": 0}, "ground_state": {"method": "r²SCAN", "program": "dft", "energy_above_hull_meV_per_atom": 45, "magnetic_order": "none"}, "notes_on_the_results": {"notes": ["Without the coupling, neither edge is a threefold level that lies clear of the other bands, so no split-off energy is given."]}, "run_times": {"this_property": ["r²SCAN+SOC single point with band energies (8 atoms, 75 k-points, with a search for the band edges over many further k-points): 12 s on 16 vCPUs (Intel Xeon)."]}}